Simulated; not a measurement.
{"formula": "C14H18", "space_group": "P2_1/c", "property": "band gap under pressure", "method": {"name": "r²SCAN+rVV10, from cells of slightly less and more volume with the shape and atoms relaxed, at 0 K", "program": "dft", "known_error": "In our tests of r²SCAN on nine mostly stiff crystals without moments, the gap's dE/d ln V was on average 1.0 eV from the measured one and its dE/dP 7 meV per GPa, though a soft crystal's error per GPa can be many times that."}, "notes": ["Its molecules, chains or layers are only weakly bound to one another, so the modulus, and any slope per GPa, is rough.", "The remaining notes are on the crystal's structure and ground state.", "In a crystal of molecules, the gap in r²SCAN+rVV10 was typically 35 to 45% narrower than by G₀W₀ in our tests."], "caution": "Some of these results are doubtful; see the notes after them.", "values": {"gap_slope_with_pressure_meV_per_GPa": -72.2, "gap_slope_with_log_volume_eV": 0.84, "least_direct_gap_slope_with_log_volume_eV": 0.12, "hydrostatic_bulk_modulus_GPa": 11.6}, "structure": {"cell": {"a": 9.001, "b": 5.25, "c": 11.755, "beta": 112.45}, "sites": [["C", "4e", 0.0536, 0.1067, 0.4935], ["C", "4e", 0.1366, 0.2463, 0.7233], ["C", "4e", 0.1458, 0.235, 0.6116], ["C", "4e", 0.2713, 0.0597, 0.274], ["C", "4e", 0.2829, 0.0828, 0.1466], ["C", "4e", 0.3147, 0.6177, 0.5678], ["C", "4e", 0.4316, 0.0978, 0.1179], ["H", "4e", 0.0207, 0.7494, 0.0719], ["H", "4e", 0.0602, 0.1534, 0.7632], ["H", "4e", 0.1359, 0.0332, 0.4527], ["H", "4e", 0.2347, 0.6294, 0.7931], ["H", "4e", 0.2395, 0.6146, 0.4704], ["H", "4e", 0.3495, 0.6942, 0.107], ["H", "4e", 0.3781, 0.1203, 0.3522], ["H", "4e", 0.4373, 0.2579, 0.5537], ["H", "4e", 0.4543, 0.5543, 0.3086]], "relaxed_in": "r²SCAN+rVV10", "starting_structure": "a measured one from the Crystallography Open Database"}, "ground_state": {"method": "r²SCAN+rVV10", "program": "dft", "energy_above_hull_meV_per_atom": 247, "band_gap_eV": 4.46, "magnetic_order": "none"}, "notes_on_the_results": {"notes": ["With 2% less and more volume (steps of 0.02 in ln V), and the shape and atoms relaxed, the pressure changes by +0.25 and −0.21 GPa, which is a bulk modulus of 11.6 GPa. Each 1% of volume changes a by 0.26%, b by 0.40% and c by 0.35%, and the angles too.", "The r²SCAN+rVV10 gap changes by −17 meV when squeezed and by +16 meV when stretched, so dE/d ln V is 0.84 eV and dE/dP is −72.2 meV per GPa.", "The least direct gap changes by −2 meV when squeezed and by +2 meV when stretched, so its dE/d ln V is 0.12 eV and its dE/dP is −10.3 meV per GPa.", "A slope of under 1 eV in the volume is within the method's error, so even its sign is unsure.", "The remaining notes are on the crystal's structure and ground state.", "Its volume ends 7% smaller than in the measured structure from which it began. The calculation leaves out thermal and zero-point expansion."]}, "run_times": {"this_property": ["r²SCAN+rVV10 relaxation in a fixed cell, 9 runs (64 atoms, 96 k-points): from 16 s (2 steps) to 46 s (10 steps) on 16 vCPUs (AMD EPYC), summing to 4.5 min.", "r²SCAN+rVV10 single point with band energies, 3 runs (64 atoms, 24 k-points, bands at 34 k-points): 6 to 8 s each on 16 vCPUs (AMD EPYC), summing to 21 s.", "Together these used 77 vCPU-minutes."]}}